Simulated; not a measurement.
{"material": "amorphous SiO₂/largely crystalline HfO₂ with an oxide layer of 75% Ce and 25% Ga", "family": "dipole layers between amorphous silica and largely crystalline hafnia", "design": {"dopant": "Ce", "codopant": "Ga", "share": 25}, "added_cations_1e14_per_cm2": {"Ce": 5.44, "Ga": 1.81}, "method": "Learned potentials made this structure. NEP89 quenched the two films, and PET-MAD relaxed them, and then, with every mass set to 25 u, melted the middle of the stack at 5000 K, held it at 3200 K for 4.5 ps, cooled it to 1400 K in 9 ps and then to 100 K, and relaxed it. r²SCAN at 500 eV (PAW, Γ point, dipole correction) then relaxed it for up to 12 steps, towards 0.12 eV/Å. Atoms tagged 0 stayed where the potentials put them, and those tagged 2 moved as one body. The undoped stacks' and crystalline oxides' values were calculated beforehand in the DFT code, with the same PAW files. A threshold shift is the vacuum step of a blank, which is the same stack with a layer of HfO₂, less this stack's.", "check_against_measurements": "This method missed its check: for six elements, differences between mean shifts were 0.32 V off, where 0.25 was allowed and predicting no change gives 0.44. That supports a large change's direction, and not its size. The other quantities are unchecked. No measured shift was compared for Ce. No measured shift was compared for Ga.", "limits": "There is no silicon channel, gate metal or fixed charge, and the layer was put at the interface by hand. The potentials have no explicit long-range electrostatics. PET-MAD's energies favour large dipoles more than r²SCAN's do, so it probably exaggerates differences between layers. The slab's free faces can set its gap. The melt's height is fixed by an assumed volume for each oxide, which the added thickness mostly repeats.", "note": "This is one small glass. Its step scatters from glass to glass by 0.6 to 1.2 V, depending on the layer, so only the mean of many is a prediction. A state's shares are as the DFT code divides it among the atoms, and another division would give other shares.", "zero_of_the_shifts": "The blank only adds HfO₂ to HfO₂, which should shift nothing, yet its vacuum step lies 0.26 ± 0.05 V from that of the stack with no layer, for an unknown cause. So the zero of these shifts is unsure by about that much, and those from the blank were mostly more negative than the measured ones.", "threshold_shift_of_all_cells_V": {"mean": -0.463, "standard_error": 0.065, "cells": 123, "mean_from_the_stack_with_no_layer": -0.201}, "r2SCAN": {"vacuum_step_hafnia_less_silica_eV": -0.45, "slab_gap_eV": 1.397, "highest_filled_state_shares": {"O": 0.95, "Si": 0.0, "Hf": 0.04, "Ce": 0.0, "Ga": 0.0}, "lowest_empty_state_shares": {"O": 0.04, "Si": 0.0, "Hf": 0.0, "Ce": 0.96, "Ga": 0.0}, "threshold_shift_V": -1.043, "largest_force_left_eV_per_angstrom": 0.106, "dopants": {"Ce": {"effective_coordination_number": 4.67, "oxygen_bond_angstrom": 2.198, "share_of_its_oxygens_on_Si": 0.24, "share_of_its_oxygens_on_Hf": 0.56}, "Ga": {"effective_coordination_number": 3.95, "oxygen_bond_angstrom": 1.845, "share_of_its_oxygens_on_Si": 0.0, "share_of_its_oxygens_on_Hf": 0.62}}, "Si_O_Si_bridges": 45, "oxygens_on_one_Si": 6, "O_O_bonds": 0}, "HSE06_on_that_structure": {"vacuum_step_hafnia_less_silica_eV": -0.432, "slab_gap_eV": 2.94}, "structure_from_the_learned_potentials": {"cell_angstrom": [10.5, 10.5, 29.0], "elements": "O Si Si O O Si Si O O Si O O Si O O O O O Si O O O O O O O O O Si O O Si O O O Si Si O O O Si O O O Si O O Si O O Si Si Si O Si O O O O Si O O Si Si Si O Si Si O O O O Hf Hf O Hf Hf O O O Hf Hf O O O O O O O O O O Hf O O O Hf Hf Hf O O O O O O Hf O Hf O O O O O O O O O Hf Hf Hf O O O Hf O O O Hf O O Hf Hf Hf O O Hf O O Hf O O Hf O Hf O O O Ce Ga Ce Ce O O O O Ce O Ga Ce O O O Ce O O O O", "tags": "10001011111010010011000010101010111011110000100001011100011010100010011012111211221212221212222112122111222112121122222121111112121121222211112211111111111111111111111", "positions_angstrom": [[0.222, 0.146, 9.925], [2.773, 7.508, 6.038], [5.548, 6.995, 6.842], [3.584, 1.217, 7.784], [2.117, 2.077, 9.841], [3.217, 6.475, 8.549], [10.332, 4.942, 10.553], [2.995, 3.033, 12.325], [3.044, 10.451, 10.146], [5.98, 8.363, 12.685], [8.184, 2.537, 9.156], [2.497, 7.604, 7.638], [2.496, 1.789, 13.237], [8.548, 8.969, 5.88], [0.393, 4.509, 6.617], [10.03, 8.61, 12.339], [6.854, 7.806, 7.354], [10.115, 5.268, 8.98], [3.522, 1.331, 9.363], [4.653, 7.85, 11.901], [9.142, 8.653, 8.451], [6.147, 5.694, 6.081], [2.276, 0.732, 5.651], [8.913, 0.657, 7.418], [1.313, 4.387, 10.819], [10.33, 0.14, 5.273], [1.512, 0.827, 12.228], [8.212, 4.478, 7.324], [1.601, 0.695, 10.596], [4.796, 1.503, 5.501], [9.119, 3.982, 11.108], [2.027, 4.667, 6.571], [3.024, 6.856, 10.062], [6.404, 9.854, 11.982], [4.909, 2.066, 9.774], [0.05, 9.358, 8.871], [5.243, 3.659, 9.511], [5.448, 8.935, 14.128], [8.684, 0.287, 12.635], [1.952, 7.841, 12.115], [6.69, 4.342, 6.782], [7.545, 0.778, 5.157], [4.416, 7.71, 5.886], [2.776, 3.269, 6.161], [7.604, 0.357, 11.439], [5.593, 3.934, 7.924], [2.401, 5.958, 5.603], [9.656, 5.201, 7.433], [9.346, 6.672, 6.822], [7.244, 1.979, 11.564], [8.824, 0.057, 5.886], [2.834, 4.301, 11.367], [0.484, 7.76, 11.401], [0.661, 8.204, 9.846], [1.202, 10.078, 5.978], [2.55, 5.073, 8.059], [4.798, 6.534, 8.203], [10.231, 6.302, 11.425], [3.927, 4.344, 10.14], [6.364, 1.635, 5.914], [6.533, 4.148, 10.367], [6.475, 1.238, 7.496], [7.807, 3.176, 10.606], [3.366, 1.736, 6.268], [7.773, 1.135, 8.48], [0.888, 9.844, 7.569], [3.289, 7.073, 11.633], [8.456, 7.984, 7.146], [6.737, 3.186, 5.669], [3.234, 5.586, 12.284], [7.691, 0.136, 9.799], [1.851, 8.677, 5.385], [4.542, 8.624, 19.795], [4.584, 2.338, 23.417], [1.087, 4.852, 18.166], [9.845, 6.119, 18.448], [1.064, 3.376, 19.606], [2.833, 1.189, 23.841], [9.873, 7.449, 19.994], [4.629, 4.871, 18.2], [2.831, 10.255, 22.314], [6.336, 10.254, 22.312], [9.831, 9.956, 20.282], [4.583, 3.59, 21.835], [8.436, 7.635, 17.979], [6.336, 8.881, 23.782], [9.834, 8.88, 23.793], [8.094, 8.842, 21.83], [2.816, 9.983, 20.111], [2.831, 6.442, 23.842], [4.697, 2.022, 18.028], [4.584, 0.866, 22.026], [9.831, 5.0, 22.318], [8.083, 6.118, 22.022], [6.334, 1.189, 23.84], [4.47, 7.332, 18.186], [8.023, 3.474, 19.641], [4.583, 7.588, 23.414], [1.007, 8.814, 19.709], [1.075, 8.842, 21.83], [8.086, 3.592, 21.833], [9.766, 2.28, 19.46], [8.046, 4.963, 18.148], [6.364, 10.03, 20.183], [1.082, 0.869, 22.025], [2.83, 5.001, 22.32], [4.582, 6.116, 22.027], [2.833, 6.094, 18.482], [6.337, 10.27, 16.305], [6.335, 3.63, 23.788], [2.829, 4.753, 20.125], [8.086, 0.869, 22.022], [2.785, 2.281, 19.76], [9.814, 4.745, 20.109], [1.082, 3.591, 21.838], [2.829, 8.881, 23.782], [6.333, 6.44, 23.841], [8.086, 2.336, 23.416], [6.333, 5.002, 22.317], [4.592, 3.4, 19.643], [4.584, 8.841, 21.83], [6.343, 4.779, 20.121], [7.719, 2.286, 17.781], [6.299, 6.178, 18.306], [2.755, 7.489, 19.949], [0.994, 8.684, 14.986], [6.426, 7.516, 19.766], [8.085, 7.588, 23.413], [10.196, 6.111, 16.256], [9.829, 3.628, 23.792], [7.909, 8.98, 16.497], [6.303, 0.789, 18.469], [1.08, 7.589, 23.415], [6.361, 2.237, 19.939], [9.83, 6.436, 23.842], [9.834, 10.25, 22.316], [9.833, 1.185, 23.843], [1.081, 6.117, 22.026], [8.221, 8.758, 19.772], [3.185, 10.038, 16.207], [9.61, 2.799, 16.195], [9.826, 1.204, 17.649], [2.833, 3.631, 23.793], [1.082, 2.335, 23.42], [8.153, 10.208, 18.275], [6.666, 2.339, 15.067], [9.313, 0.034, 16.003], [5.86, 0.737, 14.254], [7.821, 3.301, 16.135], [2.819, 0.767, 18.047], [0.786, 4.003, 15.624], [8.719, 8.285, 14.83], [10.476, 4.784, 13.988], [7.728, 4.916, 15.252], [4.726, 9.888, 18.26], [10.217, 9.946, 14.009], [1.577, 2.193, 14.485], [1.104, 7.352, 16.179], [4.454, 8.476, 16.185], [2.758, 6.541, 16.343], [1.162, 2.282, 17.659], [6.38, 7.435, 16.548], [8.707, 6.231, 14.059], [3.86, 1.038, 13.65], [7.086, 7.221, 12.805], [1.031, 7.477, 18.081], [0.794, 10.252, 18.192]]}, "structure_after_r2SCAN": {"cell_angstrom": [10.5, 10.5, 29.0], "elements": "O Si Si O O Si Si O O Si O O Si O O O O O Si O O O O O O O O O Si O O Si O O O Si Si O O O Si O O O Si O O Si O O Si Si Si O Si O O O O Si O O Si Si Si O Si Si O O O O Hf Hf O Hf Hf O O O Hf Hf O O O O O O O O O O Hf O O O Hf Hf Hf O O O O O O Hf O Hf O O O O O O O O O Hf Hf Hf O O O Hf O O O Hf O O Hf Hf Hf O O Hf O O Hf O O Hf O Hf O O O Ce Ga Ce Ce O O O O Ce O Ga Ce O O O Ce O O O O", "tags": "10001011111010010011000010101010111011110000100001011100011010100010011012111211221212221212222112122111222112121122222121111112121121222211112211111111111111111111111", "positions_angstrom": [[0.18, 0.176, 9.899], [2.773, 7.508, 6.038], [5.548, 6.995, 6.842], [3.584, 1.217, 7.784], [2.044, 2.15, 9.751], [3.217, 6.475, 8.549], [10.292, 4.992, 10.564], [3.048, 3.054, 12.23], [2.988, 10.544, 10.181], [5.825, 8.62, 12.581], [8.187, 2.545, 9.132], [2.497, 7.604, 7.638], [2.398, 1.931, 13.216], [8.548, 8.969, 5.88], [0.393, 4.509, 6.617], [9.905, 8.729, 12.259], [6.854, 7.806, 7.354], [10.115, 5.268, 8.98], [3.474, 1.393, 9.356], [4.454, 7.99, 11.99], [9.142, 8.653, 8.451], [6.147, 5.694, 6.081], [2.276, 0.732, 5.651], [8.913, 0.657, 7.418], [1.283, 4.48, 10.87], [10.33, 0.14, 5.273], [1.39, 1.002, 12.179], [8.212, 4.478, 7.324], [1.534, 0.793, 10.558], [4.796, 1.503, 5.501], [9.109, 3.982, 11.09], [2.027, 4.667, 6.571], [3.013, 6.889, 10.059], [6.082, 10.035, 11.7], [4.857, 2.128, 9.787], [0.05, 9.358, 8.871], [5.219, 3.711, 9.503], [5.479, 9.291, 14.021], [8.344, 0.321, 12.612], [1.808, 7.786, 12.133], [6.69, 4.342, 6.782], [7.545, 0.778, 5.157], [4.416, 7.71, 5.886], [2.776, 3.269, 6.161], [7.401, 0.414, 11.326], [5.593, 3.934, 7.924], [2.401, 5.958, 5.603], [9.656, 5.201, 7.433], [9.346, 6.672, 6.822], [7.118, 2.048, 11.448], [8.824, 0.057, 5.886], [2.828, 4.367, 11.348], [0.365, 7.826, 11.39], [0.673, 8.228, 9.843], [1.202, 10.078, 5.978], [2.55, 5.073, 8.059], [4.798, 6.534, 8.203], [10.076, 6.383, 11.361], [3.912, 4.42, 10.114], [6.364, 1.635, 5.914], [6.532, 4.23, 10.311], [6.475, 1.238, 7.496], [7.784, 3.235, 10.547], [3.366, 1.736, 6.268], [7.773, 1.135, 8.48], [0.888, 9.844, 7.569], [3.183, 7.114, 11.643], [8.456, 7.984, 7.146], [6.737, 3.186, 5.669], [3.234, 5.626, 12.29], [7.674, 0.122, 9.746], [1.851, 8.677, 5.385], [4.319, 9.261, 19.547], [4.334, 2.976, 23.169], [0.856, 5.419, 17.96], [9.61, 6.716, 18.232], [0.8, 3.968, 19.398], [2.583, 1.828, 23.593], [9.646, 8.056, 19.78], [4.36, 5.446, 17.979], [2.581, 10.894, 22.066], [6.087, 10.892, 22.064], [9.582, 10.594, 20.021], [4.334, 4.229, 21.587], [8.339, 8.312, 17.725], [6.086, 9.519, 23.534], [9.584, 9.518, 23.545], [7.845, 9.481, 21.582], [2.586, 10.615, 19.829], [2.582, 7.08, 23.594], [4.427, 2.624, 17.796], [4.334, 1.504, 21.778], [9.582, 5.638, 22.07], [7.834, 6.757, 21.774], [6.085, 1.827, 23.592], [4.216, 7.916, 17.996], [7.769, 4.107, 19.401], [4.334, 8.227, 23.166], [0.767, 9.408, 19.475], [0.826, 9.481, 21.582], [7.836, 4.231, 21.585], [9.482, 2.898, 19.178], [7.806, 5.631, 17.958], [6.106, 10.664, 19.934], [0.833, 1.508, 21.777], [2.58, 5.64, 22.072], [4.332, 6.754, 21.779], [2.588, 6.688, 18.307], [6.108, 10.884, 15.993], [6.085, 4.269, 23.54], [2.584, 5.36, 19.909], [7.836, 1.508, 21.774], [2.522, 2.891, 19.522], [9.571, 5.351, 19.877], [0.833, 4.229, 21.59], [2.58, 9.52, 23.534], [6.084, 7.079, 23.592], [7.836, 2.974, 23.167], [6.084, 5.641, 22.069], [4.324, 3.986, 19.42], [4.335, 9.479, 21.582], [6.078, 5.405, 19.883], [7.413, 2.926, 17.484], [6.01, 6.74, 18.127], [2.508, 8.116, 19.743], [0.878, 8.988, 14.669], [6.217, 8.154, 19.503], [7.835, 8.227, 23.165], [10.011, 6.58, 16.037], [9.58, 4.266, 23.544], [7.663, 9.518, 16.267], [6.047, 1.419, 18.226], [0.83, 8.228, 23.166], [6.121, 2.861, 19.693], [9.581, 7.075, 23.594], [9.584, 10.889, 22.067], [9.584, 1.824, 23.595], [0.831, 6.755, 21.778], [7.997, 9.388, 19.53], [2.711, 10.323, 16.176], [9.388, 3.242, 15.917], [9.575, 1.734, 17.432], [2.584, 4.269, 23.545], [0.833, 2.974, 23.172], [7.876, 10.838, 18.009], [6.534, 2.853, 14.629], [9.119, 0.52, 15.761], [5.827, 1.142, 13.953], [7.609, 3.784, 15.804], [2.571, 1.34, 17.813], [0.647, 4.396, 15.507], [8.558, 8.726, 14.698], [10.387, 5.16, 13.855], [7.566, 5.418, 15.007], [4.531, 10.482, 17.964], [10.072, 10.298, 13.877], [1.458, 2.494, 14.376], [0.94, 7.785, 15.978], [4.191, 9.003, 15.982], [2.596, 7.021, 16.149], [0.91, 2.864, 17.414], [6.166, 8.017, 16.422], [8.666, 6.698, 13.867], [3.686, 1.101, 13.71], [7.008, 7.56, 12.609], [0.821, 8.045, 17.848], [0.531, 10.847, 17.965]]}, "run_times": ["melt and quench of 2 cells with the learned potential PET-MAD, 64 runs (167 atoms): 2,063 to 5,001 s each on 4 vCPUs (AMD EPYC, Intel Xeon).", "r²SCAN relaxation, 128 runs (167 atoms): 434 to 13,799 s each on 16 vCPUs (AMD EPYC, Intel Xeon).", "HSE06 single point, 4 runs (167 atoms): 563 to 1,136 s each on 16 vCPUs (AMD EPYC, Intel Xeon)."]}